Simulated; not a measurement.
{"formula": "NaCuZrS3", "space_group": "Cmcm", "property": "orbital make-up of the electronic states", "method": {"name": "r²SCAN, with Löwdin's projections of the states", "program": "our DFT code", "known_error": "In our tests on 61 crystals, our DFT code and VASP agreed within 0.05 eV on a centre and 1 point on a share nine times in ten, but another choice of orbitals often changes a share by 10 to 60% of itself, and typically moves a centre by 0.1 eV, or by 0.3 for an early metal's d and 0.7 for a metal's p."}, "notes": ["Our DFT code projects the states on free atoms' orbitals, made orthogonal by Löwdin's method, and our own script averages over energy, so counts and shares are approximate.", "A shell's centre is the mean energy of the middle 80% of its filled states, over all its element's atoms, and its marks are the means around their 10% and 90% points. Its count includes its share of the bonds, so a formally empty shell has one too.", "Energies are from the valence-band top, and states are counted down to −12 eV, or −17 for Zr 4d and S 3p. A shell may have gaps between its marks, so its centre is a mean and needn't be a level. Weight in a distant band can pull a mark far out, and the centre too.", "The shares of the highest filled and the lowest empty state are means over any states that are degenerate with them. Those within 0.3 eV can differ, since a flatter band nearby can outweigh that state.", "The rest of the states lies in shells that aren't named, such as most elements' outer s, or in no orbital, as between the atoms. Most metals' empty p shells aren't projected on, so their neighbours' counts and shares take in part of that weight.", "The remaining notes are on the crystal's structure and ground state.", "r²SCAN puts Cu's and Ag's filled d levels too high, so such a compound's gap is typically 0.6 to 1.1 eV too narrow, and can close."], "structure": {"cell": {"a": 3.704, "b": 12.969, "c": 9.782}, "sites": [["Na", "4c", 0, 0.2501, 0.25], ["Cu", "4c", 0, 0.5302, 0.25], ["Zr", "4a", 0, 0, 0], ["S", "4c", 0, 0.9229, 0.25], ["S", "8f", 0, 0.3693, 0.5604]], "relaxed_in": "r²SCAN", "starting_structure": "a calculated one from the Materials Project"}, "values": {"filled_shells": {"Cu 3d": {"electrons_per_atom": 9.6, "centre_eV": -2.54, "lower_mark_eV": -4.2, "upper_mark_eV": -1.0}, "Zr 4d": {"electrons_per_atom": 2.7, "centre_eV": null, "lower_mark_eV": null, "upper_mark_eV": -1.4}, "S 3p": {"electrons_per_atom": 4.8, "centre_eV": -3.35, "lower_mark_eV": -5.1, "upper_mark_eV": -1.0}}, "shares_within_0.3_eV_of_the_valence_band_top_percent": {"S 3p": 59, "Cu 3d": 36, "Zr 4d": 4, "the rest": 2}, "shares_within_0.3_eV_of_the_conduction_band_bottom_percent": {"Zr 4d": 75, "S 3p": 15, "Cu 3d": 2, "the rest": 8}, "shares_of_the_highest_filled_state_percent": {"S 3p": 65, "Cu 3d": 34, "the rest": 1}, "shares_of_the_lowest_empty_state_percent": {"Zr 4d": 71, "S 3p": 13, "Cu 3d": 5, "the rest": 11}}, "ground_state": {"method": "r²SCAN", "program": "our DFT code", "energy_above_hull_meV_per_atom": 0, "magnetic_order": "none"}, "notes_on_the_results": {"notes": ["Part of Zr 4d lies far down, among the s bands, which pull its lower mark down to −10.4 eV, and can pull its centre too, which comes out at −3.96 eV, so neither is given as a value."]}, "run_times": {"this_property": ["Our DFT code, r²SCAN single point with density of states (12 atoms, 192 k-points, 1,536-point k-mesh for the density of states): 20 s on 16 vCPUs (AMD EPYC)."]}}